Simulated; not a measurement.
{"formula": "HfZrSi2O8", "space_group": "I-4m2", "property": "lattice thermal conductivity", "of": {"temperature_K": 300}, "method": {"name": "the phonons' Boltzmann equation with three-phonon, four-phonon and isotope scattering, and wave-like tunnelling between branches, on forces from r²SCAN", "program": "The DFT code, phono3py 4.13 and FourPhonon 1.3, with our own scripts for the force constants", "known_error": "In our test of r²SCAN near 300 K on 44 crystals that are bonded in three dimensions, it lay typically 13% above single crystals' measured values and 50% above polycrystals', and one in ten was off by a factor of 2."}, "notes": ["Hf and Zr are ordered here on sites with like surroundings, over which a real sample may mix them at random. The conductivity is the ordered model's. Scattering by disorder is left out, so the disordered alloy's may be several times lower, above all where it mixes unlike masses.", "The conductivity is a mean over directions, for the perfect lattice as it is at 0 K, whether or not that survives to this temperature.", "The force constants were fitted to the forces in 118 randomly displaced supercells, with Born charges found by perturbation theory with r²SCAN.", "The strongest bonds set the cubic forces' share, which says little of a loosely held atom.", "The carriers' medians are weighted by the heat that each mode carries, and that of the free path needn't be the product of the other two. These medians follow whichever modes still carry the heat, so more scattering can raise them.", "Branches are counted from the lowest at each wavevector.", "The phonons' mesh has 686 wavevectors, and a listed mode's share of the heat is that of all its equivalent wavevectors together. The modes nearest Γ also stand for the longer waves that the mesh misses, so their shares, and those of the lowest frequencies, depend on the mesh.", "Tunnelling between branches is in the conductivity, and is left out of the shares of the heat and of the medians.", "An element's sites are numbered in the order in which the structure lists them.", "Wavevectors q are in the reciprocal axes of the conventional cell.", "The values leave out spin–orbit coupling.", "The remaining notes are on the crystal's structure and ground state.", "The gap in r²SCAN is typically 20 to 30% too narrow, by our tests."], "values": {"conductivity_W_per_m_K": 17, "conductivity_by_axis_W_per_m_K": {"a": 17, "b": 17, "c": 18}, "isotopically_pure_conductivity_W_per_m_K": 17, "conductivity_in_100_nm_grains_W_per_m_K": 9.6, "conductivity_by_axis_within_one_100_nm_grain_W_per_m_K": {"a": 9.3, "b": 9.3, "c": 10}, "frequency_below_which_heat_is_carried_in_100_nm_grains_cm-1": {"50%": 110, "90%": 330}, "percent_of_heat_by_the_lowest_three_branches_in_100_nm_grains": 67, "lattice_thermal_diffusivity_mm2_per_s": 6.7, "isochoric_heat_capacity_MJ_per_m3_K": 2.54, "heat_carriers": {"median_free_path_nm": 71, "median_speed_km_per_s": 3.9, "median_lifetime_ps": 16, "percent_of_heat_capacity_that_carries_half_the_heat": 1.0}, "frequency_below_which_heat_is_carried_cm-1": {"50%": 87, "90%": 239}, "percent_of_heat_by_frequency_cm-1": {"0 to 50": 17, "50 to 100": 45, "100 to 150": 19, "150 to 200": 4, "200 to 250": 7, "250 to 300": 3, "300 to 350": 1, "350 to 400": 1, "over 400": 4}, "percent_of_heat_by_branch": {"1": 37, "2": 24, "3": 20, "4": 1, "5": 1, "6": 2, "7 to 36": 15}, "modes_that_carry_the_most_heat": [{"branch": 1, "at": "q = (1/7, 0, 0)", "equivalent_wavevectors": 4, "frequency_cm-1": 21, "speed_km_per_s": 2.9, "lifetime_ps": 320, "percent_of_heat": 5.0}, {"branch": 1, "at": "q = (1/7, 0, 1/7)", "equivalent_wavevectors": 8, "frequency_cm-1": 41, "speed_km_per_s": 3.9, "lifetime_ps": 65, "percent_of_heat": 3.6}, {"branch": 3, "at": "q = (1/7, 0, 0)", "equivalent_wavevectors": 4, "frequency_cm-1": 61, "speed_km_per_s": 8.1, "lifetime_ps": 29, "percent_of_heat": 3.6}, {"branch": 3, "at": "q = (1/7, 0, 1/7)", "equivalent_wavevectors": 8, "frequency_cm-1": 89, "speed_km_per_s": 7.7, "lifetime_ps": 16, "percent_of_heat": 3.4}, {"branch": 2, "at": "q = (1/7, 0, 0)", "equivalent_wavevectors": 4, "frequency_cm-1": 32, "speed_km_per_s": 4.4, "lifetime_ps": 80, "percent_of_heat": 3.0}, {"branch": 2, "at": "q = (1/7, 0, 1/7)", "equivalent_wavevectors": 8, "frequency_cm-1": 55, "speed_km_per_s": 4.9, "lifetime_ps": 29, "percent_of_heat": 2.4}, {"branch": 3, "at": "q = (0, 0, 1/7)", "equivalent_wavevectors": 2, "frequency_cm-1": 72, "speed_km_per_s": 8.6, "lifetime_ps": 30, "percent_of_heat": 2.4}, {"branch": 3, "at": "q = (1/7, 1/7, 0)", "equivalent_wavevectors": 4, "frequency_cm-1": 72, "speed_km_per_s": 6.7, "lifetime_ps": 32, "percent_of_heat": 2.4}], "heat_capacity_weighted_anharmonic_linewidth_percent_of_frequency": 0.98, "cubic_forces_at_classical_thermal_displacements_percent_of_harmonic": 12, "four_phonon_percent_of_heat_carrying_phonons_scattering": 3, "tunnelling_percent_of_conductivity": 2}, "structure": {"cell": {"a": 6.603, "c": 5.98}, "sites": [["Hf", "2a", 0, 0, 0], ["Zr", "2c", 0, 0.5, 0.25], ["Si", "2b", 0, 0, 0.5], ["Si", "2d", 0, 0.5, 0.75], ["O", "8i", 0.1836, 0, 0.6804], ["O", "8i", 0.315, 0, 0.0712]], "relaxed_in": "r²SCAN", "starting_structure": "a calculated one from the Alexandria database"}, "ground_state": {"method": "r²SCAN", "program": "dft", "energy_above_hull_meV_per_atom": 0, "magnetic_order": "none"}, "notes_on_the_results": {"notes": ["The conductivity would be 3% higher without four-phonon scattering, and 1% higher in the relaxation-time approximation.", "Our own correction for the longest sound waves, which phono3py's mesh samples poorly, gives 14% of the conductivity.", "The grains' walls are taken to scatter every phonon. The conductivity in grains includes 0.32 W/(m K) of tunnelling, which was calculated again with the walls' scattering added to the modes' widths. The values by axis within one grain include tunnelling.", "By the fitted force constants, the lowest optical mode at Γ is 141 cm⁻¹, moving the atoms mostly perpendicular to c, with 100% of its kinetic energy on O (52% on O1 and 48% on O2); and the lowest mode of the waves that double the cell, at the zone-boundary point q = (0, 0, 1), is 90 cm⁻¹, moving the atoms mostly perpendicular to c, with 55% of its kinetic energy on Hf, 20% on Zr and 15% on O. A mode can be low because its atoms are heavy, so these shares needn't show which atom is held most loosely.", "A separate calculation of its harmonic spectrum, by frozen waves, found no imaginary mode at its own wavevectors."]}, "run_times": {"this_property": ["Drawing of randomly displaced supercells: 2 s on 4 vCPUs (AMD EPYC).", "r²SCAN single point, 48 runs: from 6 s (60 atoms, 2×2×2 k-mesh) to 12 s (60 atoms, 12 k-points) on 16 vCPUs (AMD EPYC), summing to 7.2 min.", "r²SCAN single point, 74 runs: from 13 s (48 atoms, 4 k-points) to 39 s (60 atoms, 6 k-points) on 4 vCPUs, summing to 26 min.", "r²SCAN DFPT permittivity and Born charges with their ground state (12 atoms, 4×4×4 k-mesh, further k-points of its own for the field's response): 15 s on 4 vCPUs (AMD EPYC).", "phono3py and FourPhonon, phonon Boltzmann transport with three-phonon scattering and randomly sampled four-phonon processes, after a fit of force constants to given forces (12 atoms, 686 three-phonon q-points): 3.1 min on 16 vCPUs (AMD EPYC).", "Together these used 4.5 vCPU-hours."]}}